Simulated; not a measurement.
{"formula": "HfS", "space_group": "P-6m2", "property": "Bader charges", "method": {"name": "r²SCAN, with Bader's analysis of the density", "program": "our DFT code", "known_error": "In our tests on over 100 crystals, our DFT code's and VASP's mean charges of an element differed by 0.01 e in the median, and by about 0.3 e at most, in perchlorates, where our DFT code's match a calculation with all the electrons."}, "notes": ["A Bader charge is not an oxidation state: in a salt it's usually smaller, and in an alloy it also counts how the atoms share the space.", "Our own script averages the atoms' charges, and gives any maximum of the density on a bond between two like atoms of a non-metal or metalloid to those atoms.", "Electrons between the atoms, as in an electride, count as an atom's unless the density has a maximum there.", "The values leave out spin–orbit coupling."], "structure": {"cell": {"a": 3.393, "c": 3.435}, "sites": [["Hf", "1a", 0, 0, 0], ["S", "1d", "1/3", "2/3", 0.5]], "relaxed_in": "r²SCAN", "starting_structure": "a calculated one from the Materials Project"}, "values": {"mean_charges_e": {"Hf": 1.43, "S": -1.43}, "mean_basin_volumes_Å3": {"Hf": 14.9, "S": 19.4}}, "ground_state": {"method": "r²SCAN", "program": "our DFT code", "energy_above_hull_meV_per_atom": 0, "magnetic_order": "none"}, "run_times": {"this_property": ["Our DFT code, r²SCAN single point with Bader charges (2 atoms, 7,600 k-points): 12 s on 4 vCPUs (AMD EPYC)."]}}